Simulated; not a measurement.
{"formula": "C10H10N4O3", "space_group": "C2", "property": "relaxed structure and formation energy", "method": {"name": "r²SCAN+rVV10", "program": "dft", "known_error": "On molecular and organic crystals with hydrogen in our tests, none with a Hubbard U, it put 14 formation energies 0.1 eV per atom below their measured enthalpies, and made volumes 5% too small, on average. Its competing phases and elements may have used any of our builds. Put on one zero, their energies agreed within 0.13 meV per atom in nine of ten, but about one magnetic run in fifty ended in another state."}, "notes": ["The hull is built from a list of measured and predicted phases of these elements, in the same method. Most of those were relaxed by a learned potential and then loosely by DFT, which in a few left the potential's cell as it was.", "The formation energy leaves out zero-point energy, which matters with so much hydrogen, and in our tests those of compounds rich in N–H bonds lay 0.06 to 0.19 eV per atom below their measured enthalpies.", "The cohesive energy is relative to free atoms, and not to free molecules.", "An organic compound can lie far above the hull and still keep, since its bonds change only over high barriers.", "The groups are judged by their atoms' distances, and leave out bonds to metals.", "A label such as C1 counts that element's sites, in the structure's order.", "The formation energy is relative to graphite, H₂ molecules, O₂ molecules and N₂ molecules.", "Our list of phases has no other structure of this formula, so none was compared.", "In a crystal of molecules, the gap in r²SCAN+rVV10 was typically 35 to 45% narrower than by G₀W₀ in our tests."], "values": {"formation_energy_eV_per_atom": -0.21, "energy_above_hull_meV_per_atom": 257, "cohesive_energy_eV_per_atom": 4.96, "band_gap_eV": 2.63, "gap_is_direct": false, "least_direct_gap_eV": 2.73, "density_g_per_cm3": 1.61, "volume_Å3_per_atom": 8.93, "magnetic_order": "none", "covalent_groups_of_non_metals_per_formula_unit": {"C10H10N4O3": 1}, "dimensions_of_bonding": 0, "is_polar": true, "nearest_neighbours_Å": {"H–O": 0.98, "H–N": 1.03, "C–H": 1.08, "C–O": 1.24, "C–N": 1.29, "N–N": 1.36, "C–C": 1.38}, "neighbours": {"C1": "1 H at 1.09 Å, 1 N at 1.29 Å and 1 C at 1.44 Å (N–C–C 120°)", "C2": "3 H at 1.09 Å and 1 C at 1.47 Å", "C3": "3 C (2 at 1.41 and 1 at 1.44 Å)", "C4, C8 and C10": "1 H at 1.08 to 1.09 Å and 2 C at 1.38 to 1.41 Å (C–C–C 120 to 121°)", "C5": "2 N at 1.30 and 1.38 Å and 1 C at 1.47 Å", "C6 and C9": "1 O at 1.35 Å and 2 C at 1.39 to 1.41 Å", "C7": "1 O at 1.24 Å and 2 N at 1.35 and 1.40 Å", "H1, H2, H3, H5, H6, H7 and H10": "1 C at 1.08 to 1.09 Å", "H4": "1 O at 1.00 Å, facing 1 N at 1.71 Å (O–H···N 146°)", "H8": "1 O at 0.98 Å, facing 1 O at 1.94 Å (O–H···O 149°)", "H9": "1 N at 1.03 Å, facing 1 O at 1.79 Å (N–H···O 170°)", "O1 and O3": "1 H at 0.98 to 1.00 Å and 1 C at 1.35 Å", "O2": "1 C at 1.24 Å", "N1 and N3": "1 C at 1.29 to 1.30 Å and 1 N at 1.36 to 1.38 Å (C–N–N 105 to 120°)", "N2": "1 N at 1.36 Å and 2 C at 1.38 and 1.40 Å", "N4": "1 H at 1.03 Å, 1 C at 1.35 Å and 1 N at 1.38 Å (C–N–N 114°)"}, "lowest_mixture_of_other_formulas": [{"formula": "NH4CH2O2N", "space_group": "Ibam", "share_of_atoms": 0.611, "formation_energy_eV_per_atom": -0.731, "structure_is_from": "the Materials Project"}, {"formula": "C", "share_of_atoms": 0.296}, {"formula": "C3H6N6", "space_group": "P2_1/c", "share_of_atoms": 0.093, "formation_energy_eV_per_atom": -0.23}], "energy_above_that_mixture_meV_per_atom": 257}, "structure": {"cell": {"a": 13.729, "b": 6.226, "c": 11.284, "beta": 90.28}, "sites": [["C", "4c", 0.0023, 0, 0.182], ["C", "4c", 0.0645, 0.547, 0.6207], ["C", "4c", 0.0764, 0.8548, 0.2236], ["C", "4c", 0.0963, 0.6695, 0.1566], ["C", "4c", 0.1101, 0.4929, 0.7351], ["C", "4c", 0.1274, 0.889, 0.3304], ["C", "4c", 0.1467, 0.3013, 0.8989], ["C", "4c", 0.1645, 0.5222, 0.195], ["C", "4c", 0.1973, 0.7394, 0.3682], ["C", "4c", 0.2155, 0.5579, 0.3005], ["H", "4c", -0.0146, 0.5386, 0.6271], ["H", "4c", 0.0343, 0.965, 0.9013], ["H", "4c", 0.0861, 0.7083, 0.5944], ["H", "4c", 0.06, 0.1484, 0.3608], ["H", "4c", 0.0565, 0.6444, 0.0745], ["H", "4c", 0.0884, 0.4344, 0.5526], ["H", "4c", 0.1792, 0.3782, 0.1445], ["H", "4c", 0.2161, 0.1669, 0.5012], ["H", "4c", 0.251, 0.5405, 0.9473], ["H", "4c", 0.2307, 0.9422, 0.6701], ["O", "4c", 0.1111, 0.0609, 0.4008], ["O", "4c", 0.1483, 0.1604, 0.976], ["O", "4c", 0.2435, 0.786, 0.4714], ["N", "4c", 0.0197, 0.1675, 0.7558], ["N", "4c", 0.0883, 0.3077, 0.7965], ["N", "4c", 0.1761, 0.6037, 0.7908], ["N", "4c", 0.1977, 0.4863, 0.8908]], "relaxed_in": "r²SCAN+rVV10", "before_relaxation": {"source": "a measured one from the Crystallography Open Database", "space_group": "C2", "cell": {"a": 13.944, "b": 6.255, "c": 11.882, "beta": 93.86}, "sites": [["C", "4c", 0.0011, 0, 0.1833], ["C", "4c", 0.0679, 0.5309, 0.6242], ["C", "4c", 0.0753, 0.8525, 0.2262], ["C", "4c", 0.0949, 0.6716, 0.1612], ["C", "4c", 0.1121, 0.4828, 0.7381], ["C", "4c", 0.1262, 0.88, 0.3304], ["C", "4c", 0.1475, 0.3018, 0.8996], ["C", "4c", 0.1621, 0.5246, 0.1988], ["C", "4c", 0.1952, 0.7289, 0.3675], ["C", "4c", 0.2125, 0.5528, 0.3023], ["H", "4c", 0.024, 0.4186, 0.6009], ["H", "4c", 0.0301, 0.9781, 0.8874], ["H", "4c", 0.0338, 0.664, 0.6259], ["H", "4c", 0.062, 0.1151, 0.369], ["H", "4c", 0.0616, 0.6518, 0.0916], ["H", "4c", 0.1172, 0.5412, 0.5718], ["H", "4c", 0.1741, 0.4056, 0.1549], ["H", "4c", 0.2197, 0.1737, 0.5141], ["H", "4c", 0.238, 0.5284, 0.9442], ["H", "4c", 0.2419, 0.9524, 0.6722], ["O", "4c", 0.1117, 0.047, 0.4], ["O", "4c", 0.1486, 0.1669, 0.9742], ["O", "4c", 0.2418, 0.7699, 0.47], ["N", "4c", 0.0212, 0.1598, 0.7568], ["N", "4c", 0.0899, 0.3031, 0.7982], ["N", "4c", 0.1765, 0.5951, 0.7924], ["N", "4c", 0.1971, 0.4842, 0.8919]]}}, "measured": ["The calculation began from the structure of COD 2224129 (Tanak et al., Acta Crystallographica E, 2009, doi:10.1107/S1600536809045772)."], "notes_on_the_results": {"notes": ["DFT reaches this structure both by itself and after a learned potential has taken the relaxation's first steps. No distortion of lower symmetry was looked for, except any that an order of spins or orbitals brings, so the crystal may be unstable against one.", "Its volume ends 7% smaller than in the measured structure from which it began. The calculation leaves out thermal and zero-point expansion.", "The strongest bonds, judged by their lengths, form separate C₁₀H₁₀O₃N₄ groups, and the shortest contact between those is H–O at 1.79 Å. Between atoms other than H it is O–N at 2.81 Å.", "No moments survive from a start with parallel spins.", "The band gap is indirect, from the zone-boundary point k = (1, 0, −0.5) to the zone-boundary point k = (0.5, 0.5, −0.5). The least direct gap lies at the zone-boundary point k = (1, 0, −0.5). Here k is in the reciprocal axes of the conventional cell."]}, "run_times": {"relaxation_and_ground_state": ["The learned potential PET-MAD, first guess at the structure, which DFT may not use (54 atoms): 40 s on 4 vCPUs (AMD EPYC).", "r²SCAN+rVV10 single point, 2 runs (54 atoms, 24 k-points, spin-polarised): 19 s each on 16 vCPUs (AMD EPYC).", "r²SCAN+rVV10 relaxation, 5 runs (54 atoms): from 18 s (24 k-points, 2 steps) to 27 s (96 k-points, 2 steps) on 16 vCPUs (AMD EPYC), summing to 2.0 min.", "r²SCAN+rVV10 single point with band energies, 3 runs (54 atoms, 24 k-points): from 12 s (bands at 15 k-points) to 23 s (bands at 46 k-points) on 16 vCPUs (AMD EPYC), summing to 58 s.", "Together these used 60 vCPU-minutes."]}}